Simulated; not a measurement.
{"material": "amorphous Si₈₂Al₁₈ oxide", "nominal_atomic_percent": {"Al": 6.19, "O": 65.64, "Si": 28.18}, "how_its_cells_were_made": "The learned potential PET-MAD-S 1.6 cooled 6 melts of about 99 atoms (starting temperature 3800 to 4400 K) at 83 to 97 K/ps, with its pressure corrected to DFT's, to 45% of their starting temperature, and then to 300 K in a few ps. VASP, in r²SCAN+rVV10 without spin, then relaxed each glass's atoms and volume at 0 K. Springs kept the hot anions from pairing. So fast a quench leaves more disorder than a real glass has, and the composition may really crystallise or unmix.", "cell": "Number 3 of 6. One cell's values scatter about the glass's.", "atoms_in_the_cell": {"Al": 6, "O": 65, "Si": 28}, "structure": {"method": "A learned potential's quench, last relaxed in r²SCAN+rVV10 by our DFT code.", "cubic_cell_side_angstrom": 11.279, "positions_angstrom": {"Al": [[7.69, 10.2, 8.64], [6.63, 7.89, 4.29], [3.46, 11.23, 1.35], [1.28, 7.1, 9.61], [0.94, 3.71, 9.27], [4.77, 9.92, 3.77]], "O": [[7.6, 0.66, 3.06], [8.16, 7.64, 3.52], [9.09, 2.08, 4.72], [6.41, 9.74, 9.72], [3.75, 2.78, 7.54], [2.65, 0.96, 5.96], [0.25, 11.14, 8.65], [9.7, 8.27, 1.32], [9.15, 10.36, 5.03], [7.85, 2.39, 10.66], [1.11, 5.7, 4.51], [8.81, 5.88, 1.73], [4.53, 5.4, 9.9], [4.15, 10.18, 5.36], [11.27, 3.3, 4.41], [4.84, 6.36, 1.16], [1.91, 5.26, 9.06], [10.62, 4.24, 8.89], [3.48, 4.31, 0.7], [7.11, 7.73, 1.15], [3.09, 1.92, 1.32], [8.16, 3.4, 1.8], [1.2, 2.31, 7.7], [6.92, 10.6, 0.89], [6.0, 7.03, 5.63], [11.17, 9.25, 6.22], [10.01, 1.9, 8.01], [3.54, 6.55, 4.95], [9.74, 4.03, 6.44], [7.78, 0.65, 8.66], [4.16, 5.92, 7.4], [2.29, 3.58, 5.52], [0.52, 8.51, 8.63], [1.15, 2.7, 10.66], [4.9, 8.85, 0.48], [7.44, 9.63, 7.01], [4.6, 11.23, 11.27], [1.6, 7.31, 6.58], [6.12, 1.88, 1.29], [0.4, 7.17, 11.07], [1.97, 3.82, 2.85], [5.13, 4.58, 5.36], [9.32, 9.61, 8.95], [5.75, 2.22, 9.08], [0.36, 10.42, 3.89], [6.17, 4.28, 0.28], [7.13, 0.62, 5.65], [5.27, 8.24, 3.04], [4.3, 0.24, 7.81], [4.51, 3.5, 3.02], [2.94, 7.45, 9.27], [6.58, 9.64, 4.53], [2.91, 10.17, 2.78], [2.32, 9.87, 7.16], [6.64, 5.09, 3.18], [11.17, 0.54, 6.09], [1.78, 8.27, 4.17], [0.91, 8.82, 1.8], [1.98, 0.11, 0.29], [9.06, 4.62, 4.0], [8.0, 3.36, 8.31], [6.58, 2.74, 4.34], [5.04, 11.26, 2.63], [11.1, 9.7, 10.88], [3.29, 1.74, 9.83]], "Si": [[3.28, 3.4, 2.01], [1.15, 8.78, 7.09], [2.5, 2.42, 6.6], [1.36, 4.12, 4.3], [9.77, 3.51, 4.91], [6.46, 0.45, 1.94], [8.48, 7.45, 1.96], [3.48, 6.0, 8.85], [8.18, 4.75, 2.67], [11.15, 8.45, 0.63], [3.43, 10.91, 6.56], [2.26, 1.6, 11.06], [5.7, 4.01, 3.98], [4.79, 5.09, 0.18], [10.82, 9.82, 9.31], [5.74, 10.11, 11.09], [4.33, 1.67, 8.61], [2.0, 6.95, 5.03], [5.53, 7.77, 1.46], [1.47, 9.47, 3.14], [10.74, 10.48, 5.25], [4.76, 6.06, 5.9], [0.0, 1.07, 7.6], [7.36, 2.09, 9.13], [7.6, 10.34, 5.63], [9.57, 3.47, 7.94], [7.09, 3.0, 0.65], [7.61, 1.53, 4.42]]}}, "density": {"method": "The volume that VASP's r²SCAN+rVV10 gave after the learned potential's quench.", "known_error": "It was 4% from the measured density (root mean square) in 45 oxide glasses and dense films.", "g_per_cm3": 2.3}, "thermal_conductivity": {"method": "Calculated by the harmonic theory of Allen and Feldman, in r²SCAN+rVV10 without spin, by our plane-wave PAW DFT code. That relaxed the cell's atoms again at its volume, to 0.003 eV/Å, and found its force constants by perturbation theory, at 500 eV and Γ. They were interpolated to 4×4×4 wavevectors, with the long-ranged forces of the Born charges. A mode's diffusivity sums its couplings to the others by the heat flux, and we gave that sum's delta function a Gaussian's standard deviation of 1.5 meV, which is four spacings of the lower half of the modes. The modes have Bose–Einstein statistics, and the structure is frozen at every temperature. Anharmonicity, the long free paths of sound waves, any electrons' heat and a film's interfaces are left out.", "known_error": "It usually reads low, and it failed its check on films. For about 55 bulk oxide glasses at room temperature, it gave a median 0.8 of the measured value, and 0.65 to 1.1 for eight in ten. About a quarter of those were measured as diffusivities, which we multiplied by our own heat capacities. For 19 oxide and nitride films the median was 0.8 too, but that range was 0.5 to 1.6, and it predicted the changes between one laboratory's films no better than assuming none. In–Zn and In–Ga–Zn oxides read 0.45 to 0.75, and no oxide of Hf or Zr could be checked. Other temperatures are nearly unchecked, and the cold values can be much lower still, as Si₃N₄'s was at 100 K.", "at_300_k_w_per_m_k": 0.938, "along_x_y_and_z_at_300_k_w_per_m_k": [0.935, 0.833, 1.04], "by_temperature_w_per_m_k": {"100 K": 0.457, "150 K": 0.644, "200 K": 0.774, "250 K": 0.867, "300 K": 0.938, "400 K": 1.03, "500 K": 1.09, "600 K": 1.13}}, "dielectric_response": {"method": "Perturbation theory in r²SCAN+rVV10 by our DFT code, on a shifted 2×2×2 mesh, with the ions' part from the harmonic modes at Γ. One soft mode can dominate that part in a cell.", "known_error": "These weren't themselves checked against measurements. In 356 oxide cells both constants were a median 2% above those of a method in VASP, whose static constant erred by about 25% against measured oxides. That one was 1.6 to 1.8 times too high for five of nine films with much La or Zr, and only 0.4 to 0.6 of the four highest measured constants, those of Nb₂O₅, SrTa₂O₆, LaLuO₃ and a bismuth borate.", "electronic_dielectric_constant": 2.21, "static_dielectric_constant": 4.37, "mean_born_charges_e": {"Al": 2.7, "O": -1.62, "Si": 3.19}}, "run_times": ["r²SCAN+rVV10 relaxation, perturbation theory with a field and Allen–Feldman sums in our DFT code (99 atoms): 435 s on 16 vCPUs (AMD EPYC)."]}